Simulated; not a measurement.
{"formula": "Ba3YRu2O9", "space_group": "P6_3/mmc", "property": "band gap and magnetic moments under pressure", "method": {"name": "r²SCAN, from cells of slightly less and more volume with the shape and atoms relaxed, at 0 K", "program": "dft", "known_error": "In our tests of r²SCAN on nine mostly stiff crystals without moments, the gap's dE/d ln V was on average 1.0 eV from the measured one and its dE/dP 7 meV per GPa, though a soft crystal's error per GPa can be many times that, and those tests say nothing of a magnet's slopes."}, "notes": ["The remaining notes are on the crystal's structure and ground state.", "r²SCAN can choose the wrong magnetic order, or give one to a crystal that really has none."], "caution": "Some of these results are doubtful; see the notes after them.", "structure": {"cell": {"a": 5.911, "c": 14.463}, "sites": [["Ba", "2b", 0, 0, 0.25], ["Ba", "4f", "1/3", "2/3", 0.0982], ["Y", "2a", 0, 0, 0], ["Ru", "4f", "1/3", "2/3", 0.6617], ["O", "6h", 0.5111, 0.0222, 0.25], ["O", "12k", 0.1757, 0.3514, 0.5886]], "relaxed_in": "r²SCAN", "starting_structure": "a calculated one from the Materials Project"}, "values": {"gap_slope_with_pressure_meV_per_GPa": 16.8, "gap_slope_with_log_volume_eV": -2.19, "least_direct_gap_slope_with_log_volume_eV": null, "log_moment_slope_with_log_volume": 0.13, "hydrostatic_bulk_modulus_GPa": 130}, "ground_state": {"method": "r²SCAN", "program": "dft", "energy_above_hull_meV_per_atom": 0, "band_gap_eV": 0.7, "magnetic_order": "antiferromagnetic"}, "notes_on_the_results": {"notes": ["With 2% less and more volume (steps of 0.02 in ln V), and the shape and atoms relaxed, in the same magnetic order, the pressure changes by +2.72 and −2.49 GPa, which is a bulk modulus of 130 GPa. Each 1% of volume changes a by 0.35% and c by 0.30%.", "The r²SCAN gap changes by +45 meV when squeezed and by −43 meV when stretched, so dE/d ln V is −2.19 eV and dE/dP is 16.8 meV per GPa.", "The least direct gap changes by −24 meV when squeezed and by −46 meV when stretched. Those make no single slope. The squeezed side alone gives a dE/d ln V of 1.18 eV and the stretched side −2.28, and neither counts as a result.", "The integral of the spin density's size, which is 0.34 μB per atom, changes by −0.28% when squeezed and by +0.26% when stretched, so d ln m/d ln V is 0.13.", "The remaining notes are on the crystal's structure and ground state.", "Without a U, the gap in r²SCAN of a compound with moments on an open d shell can be several times too narrow.", "The ground state leaves out spin–orbit coupling, which is strong on Ru, and can change or remove the moments, and with them the order and any gap."]}, "run_times": {"this_property": ["r²SCAN relaxation in a fixed cell, 5 runs (30 atoms, 147 k-points, spin-polarised): from 26 s (1 step) to 93 s (5 steps) on 16 vCPUs, summing to 4.6 min.", "r²SCAN single point with band energies, 3 runs (30 atoms, 147 k-points, bands at 23 k-points, spin-polarised): 41 to 52 s each on 16 vCPUs (AMD EPYC), summing to 2.3 min.", "Together these used 1.8 vCPU-hours."]}}